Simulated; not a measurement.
{"formula": "Ca4GdO(BO3)3", "space_group": "Cm", "property": "the elastic constants, and the bulk, shear and Young's moduli, in a hybrid", "method": {"name": "small strains in a hybrid, starting from the crystal as relaxed in r²SCANh", "program": "dft", "run_in": "r²SCANh", "as_run": ["The DFT code strained the relaxed crystal in r²SCANh. Its stresses aren't corrected for its coarse k-mesh, since we make no such correction for a magnetic insulator."], "in_general": "The crystal is strained slightly along each independent direction, in the hybrid that relaxed it and its own magnetic order. Each cell's atoms are relaxed on a coarse k-mesh, and r²SCAN's change of stress on a fine one corrects for that, except in a magnetic or correlated insulator, or where a strain nearly closes r²SCAN's gap. The moduli are Hill's means at 0 K. The DFT code relaxes the crystal and each strained cell's atoms, and gives the stresses. Our own scripts combine them and fit the constants."}, "notes": ["The DFT code strained the relaxed crystal in r²SCANh. Its stresses aren't corrected for its coarse k-mesh, since we make no such correction for a magnetic insulator."], "values": {"bulk_modulus_in_GPa": 109, "shear_modulus_in_GPa": 45, "Young's_modulus_in_GPa": 118}, "structure": {"cell": {"a": 8.065, "b": 15.976, "c": 3.55, "beta": 101.32}, "sites": [["Ca", "4b", 0, 0.1127, 0], ["Ca", "4b", 0.1228, 0.3174, 0.3293], ["Gd", "2a", 0.3594, 0, 0.6731], ["B", "2a", 0.7342, 0, 0.3733], ["B", "4b", 0.3094, 0.1944, 0.7549], ["O", "2a", 0.1856, 0, 0.0926], ["O", "2a", 0.5601, 0, 0.277], ["O", "4b", 0.1523, 0.1718, 0.5574], ["O", "4b", 0.3201, 0.4254, 0.4212], ["O", "4b", 0.3279, 0.2689, 0.95], ["O", "4b", 0.4472, 0.143, 0.7527]], "relaxed_in": "r²SCANh", "starting_structure": "a measured one from the Crystallography Open Database"}, "notes_on_the_results": {"notes": ["Elastic constants in GPa (atoms relaxed under strains of about 1%, x along a and y in the plane of a and b): C₁₁ = 177, C₁₂ = 70.1, C₁₃ = 86.0, C₂₂ = 182, C₂₃ = 71.2, C₃₃ = 170, C₄₄ = 29.8, C₅₅ = 46.4, C₆₆ = 53.9, C₁₅ = 2.7, C₂₅ = 0.0, C₃₅ = 4.9, C₄₆ = 4.6.", "A polycrystal, by Hill's mean: bulk modulus 109 GPa, shear modulus 44.8 GPa, Young's modulus 118 GPa, Poisson's ratio 0.32."]}, "run_times": {"this_calculation": ["r²SCANh relaxation in a fixed cell for the elastic constants, 9 runs (36 atoms, 9 k-points, spin-polarised): from 13 min (6 steps) to 49 min (14 steps) on 16 vCPUs, summing to 4.3 h."]}}